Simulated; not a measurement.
{"formula": "La12Sn5S28", "space_group": "P1", "property": "Mössbauer parameters", "of": {"nucleus": "119Sn"}, "method": {"name": "r²SCAN+rVV10", "program": "dft", "known_error": "In our tests its isomer shifts missed 27 measured ones by 0.12 mm/s on average, and its splittings were typically a quarter off, and too large for tin(II)."}, "notes": ["The parameters are for atoms at rest. Velocities are for the γ ray of 23.87 keV. The splitting has the sign of eQVzz, for the excited level's tabulated quadrupole moment Q of −132 mb (Stone, IAEA, INDC(NDS)-0833, 2021). A site's number counts its element's sites in the structure's order.", "The isomer shift is against CaSnO₃ or SnO₂, from the density at the nucleus by a straight line that is fitted to the measured shifts of 27 sites. How well it ranks similar crystals hasn't been tested.", "Spin–orbit coupling is left out, which can move the gradients at and beside Sn. In our tests it moved some heavy elements' by next to nothing, and Bi's in Bi₂Se₃ by over half.", "Where the asymmetry is near 1, the signs and Vzz's axis say little.", "The remaining notes are on the crystal's structure and ground state.", "The gap in r²SCAN+rVV10 is typically 20 to 30% too narrow, by our tests."], "structure": {"cell": {"a": 10.284, "b": 11.934, "c": 11.944, "alpha": 61.2, "beta": 64.5, "gamma": 64.47}, "sites": [["La", "1a", 0, 0, 0], ["La", "1a", -0.0028, 0.4896, 0.534], ["La", "1a", 0.0794, 0.7216, 0.7184], ["La", "1a", 0.0927, 0.1871, 0.2324], ["La", "1a", 0.2083, 0.0644, 0.5941], ["La", "1a", 0.2322, 0.5702, 0.0724], ["La", "1a", 0.4959, 0.446, 0.484], ["La", "1a", 0.5151, 0.9589, 0.961], ["La", "1a", 0.6437, 0.8303, 0.3273], ["La", "1a", 0.647, 0.2986, 0.8358], ["La", "1a", 0.7197, 0.533, 0.0347], ["La", "1a", 0.731, 0.0215, 0.5525], ["Sn", "1a", 0.1959, 0.8336, 0.2814], ["Sn", "1a", 0.2015, 0.337, 0.7885], ["Sn", "1a", 0.5271, 0.759, 0.6979], ["Sn", "1a", 0.5332, 0.2557, 0.1983], ["Sn", "1a", 0.865, 0.4878, 0.3012], ["S", "1a", 0.0074, 0.4813, 0.0677], ["S", "1a", 0.0301, 0.9908, 0.5248], ["S", "1a", 0.1079, 0.327, 0.3697], ["S", "1a", 0.1316, 0.8191, 0.8628], ["S", "1a", 0.1959, 0.6435, 0.4787], ["S", "1a", 0.1975, 0.1416, 0.9793], ["S", "1a", 0.2851, 0.2994, 0.5831], ["S", "1a", 0.2955, 0.7967, 0.076], ["S", "1a", 0.3407, 0.4746, 0.7546], ["S", "1a", 0.3562, 0.9568, 0.2405], ["S", "1a", 0.3785, 0.2907, 0.0734], ["S", "1a", 0.385, 0.7939, 0.5626], ["S", "1a", 0.434, 0.9626, 0.7368], ["S", "1a", 0.436, 0.4617, 0.2371], ["S", "1a", 0.5239, 0.0708, 0.4003], ["S", "1a", 0.5385, 0.5562, 0.8833], ["S", "1a", 0.5907, 0.1773, 0.717], ["S", "1a", 0.6255, 0.6525, 0.2342], ["S", "1a", 0.7022, 0.0068, 0.0486], ["S", "1a", 0.7118, 0.496, 0.5376], ["S", "1a", 0.7599, 0.7924, 0.8346], ["S", "1a", 0.7697, 0.2979, 0.3399], ["S", "1a", 0.7729, 0.7641, 0.5417], ["S", "1a", 0.7751, 0.2675, 0.0423], ["S", "1a", 0.9511, 0.9887, 0.2701], ["S", "1a", 0.9597, 0.5002, 0.7846], ["S", "1a", 0.9627, 0.6748, 0.2574], ["S", "1a", 0.9648, 0.2072, 0.7484]], "relaxed_in": "r²SCAN+rVV10", "starting_structure": "a calculated one from the Materials Project"}, "values": {"sites": {"Sn1": {"isomer_shift_mm_per_s": 1.32, "quadrupole_splitting_mm_per_s": 0.31, "Vzz_1e21_V_per_m2": -3.48, "asymmetry": 0.7, "Vzz_axis": "towards a neighbouring S"}, "Sn2": {"isomer_shift_mm_per_s": 1.33, "quadrupole_splitting_mm_per_s": 0.46, "Vzz_1e21_V_per_m2": -5.36, "asymmetry": 0.44, "Vzz_axis": "towards a neighbouring S"}, "Sn3": {"isomer_shift_mm_per_s": 1.33, "quadrupole_splitting_mm_per_s": 0.29, "Vzz_1e21_V_per_m2": -3.08, "asymmetry": 0.97, "Vzz_axis": "at 23° to its shortest bond (to S)"}, "Sn4": {"isomer_shift_mm_per_s": 1.32, "quadrupole_splitting_mm_per_s": 0.36, "Vzz_1e21_V_per_m2": -3.96, "asymmetry": 0.72, "Vzz_axis": "at 16° to its shortest bond (to S)"}, "Sn5": {"isomer_shift_mm_per_s": 1.1, "quadrupole_splitting_mm_per_s": -0.16, "Vzz_1e21_V_per_m2": 1.87, "asymmetry": 0.42, "Vzz_axis": "at 70° to its shortest bond (to S)"}}, "mean_isomer_shift_mm_per_s": 1.28}, "ground_state": {"method": "r²SCAN+rVV10", "program": "dft", "energy_above_hull_meV_per_atom": 25, "magnetic_order": "none"}, "notes_on_the_results": {"notes": ["By Löwdin's projections, Sn1's valence shell holds 1.15 s and 1.99 p electrons, of which the p orbital along the axis of Vzz holds 0.67 electrons, and the two across it 0.66 each on average; Sn2's valence shell holds 1.15 s and 1.99 p electrons, of which the p orbital along the axis of Vzz holds 0.68 electrons, and the two across it 0.66 each on average; Sn4's valence shell holds 1.15 s and 2.00 p electrons, of which the p orbital along the axis of Vzz holds 0.68 electrons, and the two across it 0.66 each on average. These counts move charge from anions to cations, so they compare only between sites with like neighbours, and to about 0.03 electron. In our tests an imbalance of under 0.2 electron followed the gradient poorly. In a few test crystals an s electron was worth about +3.6 mm/s of shift, and a p electron −0.4."]}, "run_times": {"this_property": ["r²SCAN+rVV10 single point with electric field gradients (45 atoms, 48 k-points): 87 s on 16 vCPUs (AMD EPYC).", "r²SCAN+rVV10 single point (45 atoms, 48 k-points): 2.5 min on 16 vCPUs (AMD EPYC).", "Together these used 63 vCPU-minutes."]}}